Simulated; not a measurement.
{"formula": "CaMgAu6", "space_group": "P4/mmm", "property": "orbital make-up of the electronic states", "method": {"name": "r²SCAN, with Löwdin's projections of the states", "program": "our DFT code", "known_error": "In our tests on 61 crystals, our DFT code and VASP agreed within 0.05 eV on a centre and 1 point on a share nine times in ten, but another choice of orbitals often changes a share by 10 to 60% of itself, and typically moves a centre by 0.1 eV, or by 0.3 for an early metal's d and 0.7 for a metal's p."}, "notes": ["Our DFT code projects the states on free atoms' orbitals, made orthogonal by Löwdin's method, and our own script averages over energy, so counts and shares are approximate.", "A shell's centre is the mean energy of the middle 80% of its filled states, over all its element's atoms, and its marks are the means around their 10% and 90% points. Its count includes its share of the bonds, so a formally empty shell has one too.", "Energies are from the Fermi level, and states are counted down to −12 eV. A shell may have gaps between its marks, so its centre is a mean and needn't be a level. Weight in a distant band can pull a mark far out, and the centre too.", "Densities of states are of both spins, and are converged to about 5%, except beside narrow peaks and in dips. Those at the Fermi level are averaged over about 0.1 eV, so beside a steep edge they take in its tail.", "The empty d shell of Ca is projected on for the shares, and not for the counts.", "The d shell of Ca is wide enough to take in part of the neighbours' states, so its weight at the Fermi level can be too high.", "These states are calculated without spin–orbit coupling, which would split Au 5d."], "caution": "Some of these results are doubtful; see the notes after them.", "values": {"filled_shells": {"Au 5d": {"electrons_per_atom": 9.8, "centre_eV": -4.7, "lower_mark_eV": -6.2, "upper_mark_eV": -3.1}}, "states_at_the_fermi_level_per_eV_per_atom": 0.33, "mean_states_per_eV_per_atom_in_ranges_from_the_fermi_level": {"−1.5 to 0 eV": 0.27, "−0.3 to 0 eV": 0.35, "0 to 0.3 eV": 0.32, "0 to 1.5 eV": 0.34}, "shares_at_the_fermi_level_percent": {"Au 5d": 21, "Ca 3d": 11, "the rest": 69}, "states_at_the_fermi_level_per_eV_per_atom_of_its_element": {"Ca 3d": 0.28, "Au 5d": 0.092}}, "structure": {"cell": {"a": 4.208, "c": 8.346}, "sites": [["Ca", "1a", 0, 0, 0], ["Mg", "1b", 0, 0, 0.5], ["Au", "1c", 0.5, 0.5, 0], ["Au", "1d", 0.5, 0.5, 0.5], ["Au", "4i", 0, 0.5, 0.2626]], "relaxed_in": "r²SCAN", "starting_structure": "a calculated one from the Alexandria database"}, "ground_state": {"method": "r²SCAN", "program": "our DFT code", "energy_above_hull_meV_per_atom": 75, "magnetic_order": "none"}, "notes_on_the_results": {"notes": ["Within 1.5 eV of the Fermi level the density of states, per eV and atom and averaged over about 0.1 eV, is highest (0.36) at +1.30 eV. Within 1.5 eV of the Fermi level it is lowest (0.16) at −1.00 eV.", "The rest of the states lies in shells that aren't named, such as most elements' outer s, or in no orbital, as between the atoms. At the Fermi level it is so large that the named shells are a poor description. Most metals' empty p shells aren't projected on, so their neighbours' counts and shares take in part of that weight."]}, "run_times": {"this_property": ["Our DFT code, r²SCAN single point with density of states, 2 runs (8 atoms, 405 k-points, 2,048-point k-mesh for the density of states): 21 to 24 s each on 16 vCPUs (Intel Xeon).", "Of these, the runs added for the analysis of the shells (methods run: r²SCAN) used 6.4 vCPU-minutes.", "Of these, the runs added for the analysis of the Fermi level (methods run: r²SCAN) used 5.6 vCPU-minutes.", "A calculation may also rest on runs that weren't added for it."]}}